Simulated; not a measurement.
{"series": "Ions by the loss of F from SiFClX, in the gas", "what_changes": "the ligand X", "about": "These values are gathered from the members' own records, and the series may have further members that aren't given here. A pair of members is compared in the methods that have both. The methods disagree on it if two put it in opposite orders, each by more than any stated margin, and it's otherwise too close to tell if one is within that margin. Signs are counted likewise. A percentage is null where the mean size is within the margin. Agreement between methods doesn't show that they're right.", "quantities": [{"quantity": "the threshold at 0 K of dissociative attachment, with the electron on what is lost, in eV", "methods_and_checks": ["A threshold is the least energy that an electron has to bring for the parts at rest, with no barrier or resonance calculated, and a negative one means that the step gives out energy. Single points in PySCF, in a triple-zeta basis with diffuse functions (quadruple zeta for CCSD(T)), on ωB97X-D3(BJ) structures, with a shared spin–orbit shift and, unless the value is vertical, zero-point energy. A member may never have been made. Each ion has the lowest form that any start reached. Other isomers weren't searched for, and may lie lower. Thresholds of attachment aren't checked against measurements."], "members": [{"member": "e⁻ + SiHFCl → SiHCl + F⁻ (X = H)", "ωB97M-V": 1.64, "PBE0-D3(BJ)": 1.92, "r²SCAN-D4": 2.11, "B2GP-PLYP-D3(BJ)": 1.8, "CCSD(T)": 1.76}, {"member": "e⁻ + SiFClBr → SiClBr + F⁻ (X = Br)", "ωB97M-V": 1.15, "PBE0-D3(BJ)": 1.41, "r²SCAN-D4": 1.6, "B2GP-PLYP-D3(BJ)": 1.29, "CCSD(T)": 1.29}, {"member": "e⁻ + SiFClI → SiClI + F⁻ (X = I)", "ωB97M-V": 1.22, "PBE0-D3(BJ)": 1.45, "r²SCAN-D4": 1.62, "B2GP-PLYP-D3(BJ)": 1.33, "CCSD(T)": 1.33}], "agreement": {"margin": 0.05, "all methods": {"on_each_member's_sign": {"agree": 3, "disagree": 0}, "on_each_pair's_order": {"agree": 2, "disagree": 0, "too_close_to_tell": 1}}, "PBE0-D3(BJ) against ωB97M-V": {"on_each_member's_sign": {"agree": 3, "disagree": 0}, "on_each_pair's_order": {"agree": 2, "disagree": 0, "too_close_to_tell": 1}, "mean_difference": 0.257, "mean_absolute_difference_as_percent_of_the_mean_size": 19.2, "mean_absolute_difference_in_changes_between_members_as_percent_of_their_mean_size": 10.2}, "r²SCAN-D4 against ωB97M-V": {"on_each_member's_sign": {"agree": 3, "disagree": 0}, "on_each_pair's_order": {"agree": 2, "disagree": 0, "too_close_to_tell": 1}, "mean_difference": 0.44, "mean_absolute_difference_as_percent_of_the_mean_size": 32.9, "mean_absolute_difference_in_changes_between_members_as_percent_of_their_mean_size": 14.3}, "B2GP-PLYP-D3(BJ) against ωB97M-V": {"on_each_member's_sign": {"agree": 3, "disagree": 0}, "on_each_pair's_order": {"agree": 2, "disagree": 0, "too_close_to_tell": 1}, "mean_difference": 0.137, "mean_absolute_difference_as_percent_of_the_mean_size": 10.2, "mean_absolute_difference_in_changes_between_members_as_percent_of_their_mean_size": 10.2}, "CCSD(T) against ωB97M-V": {"on_each_member's_sign": {"agree": 3, "disagree": 0}, "on_each_pair's_order": {"agree": 2, "disagree": 0, "too_close_to_tell": 1}, "mean_difference": 0.123, "mean_absolute_difference_as_percent_of_the_mean_size": 9.2, "mean_absolute_difference_in_changes_between_members_as_percent_of_their_mean_size": 6.1}}}, {"quantity": "the threshold at 0 K of dissociative ionisation, in eV", "methods_and_checks": ["A threshold is the least energy that an electron has to bring for the parts at rest, with no barrier or resonance calculated, and a negative one means that the step gives out energy. Single points in PySCF, in a triple-zeta basis with diffuse functions (quadruple zeta for CCSD(T)), on ωB97X-D3(BJ) structures, with a shared spin–orbit shift and, unless the value is vertical, zero-point energy. A member may never have been made. Each ion has the lowest form that any start reached. Other isomers weren't searched for, and may lie lower. The check that follows covers only the members that are marked as within it. On 16 measured thresholds of dissociative ionisation (of halomethanes, three hydrides and three carbonyls), ωB97M-V is off by a mean of 0.25 eV (2.1%), which passes the limit of 3% that was set beforehand, as do its trends."], "members": [{"member": "e⁻ + SiHFCl → SiHCl⁺ + F + 2 e⁻ (X = H)", "ωB97M-V": 14.11, "PBE0-D3(BJ)": 14.14, "r²SCAN-D4": 14.28, "B2GP-PLYP-D3(BJ)": 14.16, "CCSD(T)": 14.27}, {"member": "e⁻ + SiFClBr → SiClBr⁺ + F + 2 e⁻ (X = Br)", "ωB97M-V": 13.93, "PBE0-D3(BJ)": 13.91, "r²SCAN-D4": 14.04, "B2GP-PLYP-D3(BJ)": 13.96, "CCSD(T)": 14.06}, {"member": "e⁻ + SiFClI → SiClI⁺ + F + 2 e⁻ (X = I)", "ωB97M-V": 13.67, "PBE0-D3(BJ)": 13.63, "r²SCAN-D4": 13.75, "B2GP-PLYP-D3(BJ)": 13.67, "CCSD(T)": 13.76}], "agreement": {"margin": 0.05, "all methods": {"on_each_member's_sign": {"agree": 3, "disagree": 0}, "on_each_pair's_order": {"agree": 3, "disagree": 0}}, "PBE0-D3(BJ) against ωB97M-V": {"on_each_member's_sign": {"agree": 3, "disagree": 0}, "on_each_pair's_order": {"agree": 3, "disagree": 0}, "mean_difference": -0.01, "mean_absolute_difference_as_percent_of_the_mean_size": 0.2, "mean_absolute_difference_in_changes_between_members_as_percent_of_their_mean_size": 15.9}, "r²SCAN-D4 against ωB97M-V": {"on_each_member's_sign": {"agree": 3, "disagree": 0}, "on_each_pair's_order": {"agree": 3, "disagree": 0}, "mean_difference": 0.12, "mean_absolute_difference_as_percent_of_the_mean_size": 0.9, "mean_absolute_difference_in_changes_between_members_as_percent_of_their_mean_size": 20.5}, "B2GP-PLYP-D3(BJ) against ωB97M-V": {"on_each_member's_sign": {"agree": 3, "disagree": 0}, "on_each_pair's_order": {"agree": 3, "disagree": 0}, "mean_difference": 0.0267, "mean_absolute_difference_as_percent_of_the_mean_size": 0.2, "mean_absolute_difference_in_changes_between_members_as_percent_of_their_mean_size": 11.4}, "CCSD(T) against ωB97M-V": {"on_each_member's_sign": {"agree": 3, "disagree": 0}, "on_each_pair's_order": {"agree": 3, "disagree": 0}, "mean_difference": 0.127, "mean_absolute_difference_as_percent_of_the_mean_size": 0.9, "mean_absolute_difference_in_changes_between_members_as_percent_of_their_mean_size": 15.9}}}, {"quantity": "the threshold at 0 K of dissociative attachment, with the electron on what remains, in eV", "methods_and_checks": ["A threshold is the least energy that an electron has to bring for the parts at rest, with no barrier or resonance calculated, and a negative one means that the step gives out energy. Single points in PySCF, in a triple-zeta basis with diffuse functions (quadruple zeta for CCSD(T)), on ωB97X-D3(BJ) structures, with a shared spin–orbit shift and, unless the value is vertical, zero-point energy. A member may never have been made. Each ion has the lowest form that any start reached. Other isomers weren't searched for, and may lie lower. Thresholds of attachment aren't checked against measurements."], "members": [{"member": "e⁻ + SiHFCl → SiHCl⁻ + F (X = H)", "ωB97M-V": 3.93, "PBE0-D3(BJ)": 3.85, "r²SCAN-D4": 4.02, "B2GP-PLYP-D3(BJ)": 4.03, "CCSD(T)": 3.97}, {"member": "e⁻ + SiFClBr → SiClBr⁻ + F (X = Br)", "ωB97M-V": 3.27, "PBE0-D3(BJ)": 3.2, "r²SCAN-D4": 3.41, "B2GP-PLYP-D3(BJ)": 3.34, "CCSD(T)": 3.32}, {"member": "e⁻ + SiFClI → SiClI⁻ + F (X = I)", "ωB97M-V": 3.12, "PBE0-D3(BJ)": 3.06, "r²SCAN-D4": 3.25, "B2GP-PLYP-D3(BJ)": 3.2, "CCSD(T)": 3.16}], "agreement": {"margin": 0.05, "all methods": {"on_each_member's_sign": {"agree": 3, "disagree": 0}, "on_each_pair's_order": {"agree": 3, "disagree": 0}}, "PBE0-D3(BJ) against ωB97M-V": {"on_each_member's_sign": {"agree": 3, "disagree": 0}, "on_each_pair's_order": {"agree": 3, "disagree": 0}, "mean_difference": -0.07, "mean_absolute_difference_as_percent_of_the_mean_size": 2.0, "mean_absolute_difference_in_changes_between_members_as_percent_of_their_mean_size": 2.5}, "r²SCAN-D4 against ωB97M-V": {"on_each_member's_sign": {"agree": 3, "disagree": 0}, "on_each_pair's_order": {"agree": 3, "disagree": 0}, "mean_difference": 0.12, "mean_absolute_difference_as_percent_of_the_mean_size": 3.5, "mean_absolute_difference_in_changes_between_members_as_percent_of_their_mean_size": 6.2}, "B2GP-PLYP-D3(BJ) against ωB97M-V": {"on_each_member's_sign": {"agree": 3, "disagree": 0}, "on_each_pair's_order": {"agree": 3, "disagree": 0}, "mean_difference": 0.0833, "mean_absolute_difference_as_percent_of_the_mean_size": 2.4, "mean_absolute_difference_in_changes_between_members_as_percent_of_their_mean_size": 3.7}, "CCSD(T) against ωB97M-V": {"on_each_member's_sign": {"agree": 3, "disagree": 0}, "on_each_pair's_order": {"agree": 3, "disagree": 0}, "mean_difference": 0.0433, "mean_absolute_difference_as_percent_of_the_mean_size": 1.3, "mean_absolute_difference_in_changes_between_members_as_percent_of_their_mean_size": 1.2}}}]}